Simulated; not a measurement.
{"formula": "Fe3TiSb2(PO4)6", "space_group": "P1", "property": "electric field gradients and quadrupole couplings", "method": {"name": "r²SCAN+U (U = 2.5 eV on Fe and 1.4 eV on Ti)", "program": "dft", "known_error": "In our tests on 74 crystals, none a known magnet or with a U, 83 quadrupole couplings lay typically 10% from the measured ones, but small ones can be far off, and in four salts with nearly degenerate d orbitals Fe's Mössbauer splittings were mostly 1.6 to 3 times too large."}, "notes": ["The gradients are for atoms at rest. Vzz is the tensor's principal value of largest size. A coupling is the size of eQVzz/h, for the isotope's tabulated quadrupole moment Q (Stone, IAEA, INDC(NDS)-0833, 2021). A site's number counts its element's sites in the structure's order.", "Spin–orbit coupling is left out, which can move the gradients at and beside Sb. In our tests it moved some heavy elements' by next to nothing, and Bi's in Bi₂Se₃ by over half.", "The gradients are those of the magnetic state, whose order, uneven filling of the orbitals or slight distortion can give a site a gradient or an asymmetry that the structure's symmetry forbids. Where it makes a site's atoms differ, the largest is given. An NQR line leaves out the hyperfine field of that order, which would split it.", "The remaining notes are on the crystal's structure and ground state.", "In our tests on oxides, the gap in r²SCAN with a U missed measured ones by 0.5 eV on average, and was about as often too wide as too narrow.", "r²SCAN+U can choose the wrong magnetic order, or give one to a crystal that really has none.", "With a U, an order of the d orbitals can distort a crystal far more than it really does."], "caution": "Some of these results are doubtful; see the notes after them.", "structure": {"cell": {"a": 8.606, "b": 8.608, "c": 8.895, "alpha": 61.13, "beta": 61.55, "gamma": 60.01}, "sites": [["Fe", "1a", 0, 0, 0], ["Fe", "1a", 0.1929, 0.198, 0.4129], ["Fe", "1a", 0.7012, 0.7011, 0.8985], ["Ti", "1a", 0.4992, 0.5012, 0.4983], ["Sb", "1a", 0.3283, 0.3375, 0.9988], ["Sb", "1a", 0.8405, 0.8423, 0.4776], ["P", "1a", 0.104, 0.4032, 0.6872], ["P", "1a", 0.3211, 0.8962, 0.1817], ["P", "1a", 0.4036, 0.8091, 0.6832], ["P", "1a", 0.598, 0.32, 0.1882], ["P", "1a", 0.8081, 0.1045, 0.6872], ["P", "1a", 0.8918, 0.6, 0.1887], ["O", "1a", 0.0795, 0.2456, 0.8619], ["O", "1a", 0.091, 0.4326, 0.193], ["O", "1a", 0.1386, 0.3677, 0.5196], ["O", "1a", 0.141, 0.8995, 0.1885], ["O", "1a", 0.2486, 0.8189, 0.8577], ["O", "1a", 0.26, 0.4652, 0.6557], ["O", "1a", 0.2831, 0.095, 0.188], ["O", "1a", 0.3672, 0.9762, 0.5146], ["O", "1a", 0.3779, 0.7476, 0.3489], ["O", "1a", 0.4311, 0.2871, 0.1882], ["O", "1a", 0.4637, 0.6223, 0.6537], ["O", "1a", 0.4828, 0.8787, 0.0076], ["O", "1a", 0.5195, 0.3764, 0.3556], ["O", "1a", 0.5887, 0.8067, 0.6848], ["O", "1a", 0.6204, 0.2624, 0.6606], ["O", "1a", 0.6339, 0.4811, 0.0137], ["O", "1a", 0.7452, 0.5204, 0.3502], ["O", "1a", 0.7646, 0.1368, 0.2012], ["O", "1a", 0.8033, 0.9214, 0.6905], ["O", "1a", 0.8244, 0.0744, 0.8606], ["O", "1a", 0.8771, 0.6374, 0.0095], ["O", "1a", 0.8927, 0.766, 0.2052], ["O", "1a", 0.919, 0.5866, 0.6904], ["O", "1a", 0.9729, 0.1413, 0.5179]], "relaxed_in": "r²SCAN+U (U = 2.5 eV on Fe and 1.4 eV on Ti)", "starting_structure": "a calculated one from the Materials Project"}, "values": {"sites": {"Fe1": {"Vzz_1e21_V_per_m2": 18.4, "asymmetry": 0.4}, "Fe2": {"Vzz_1e21_V_per_m2": 4.62, "asymmetry": 0.28}, "Fe3": {"Vzz_1e21_V_per_m2": 2.79, "asymmetry": 0.09}, "Ti": {"Vzz_1e21_V_per_m2": 0.58, "asymmetry": 0.53, "isotope": "49Ti", "quadrupole_coupling_size_MHz": 3.49, "highest_NQR_line_MHz": 0.725}, "Sb1": {"Vzz_1e21_V_per_m2": -32.5, "asymmetry": 0.02, "Vzz_axis": "at 45° to its shortest bond (to O)", "isotope": "121Sb", "quadrupole_coupling_size_MHz": 426, "highest_NQR_line_MHz": 128}, "Sb2": {"Vzz_1e21_V_per_m2": -17.8, "asymmetry": 0.02, "Vzz_axis": "at 38° to its shortest bond (to O)", "isotope": "121Sb", "quadrupole_coupling_size_MHz": 233, "highest_NQR_line_MHz": 70.0}, "P1": {"Vzz_1e21_V_per_m2": -3.61, "asymmetry": 0.74}, "P2": {"Vzz_1e21_V_per_m2": 3.91, "asymmetry": 0.78}, "P3": {"Vzz_1e21_V_per_m2": -3.73, "asymmetry": 0.87}, "P4": {"Vzz_1e21_V_per_m2": 3.87, "asymmetry": 0.82}, "P5": {"Vzz_1e21_V_per_m2": -3.15, "asymmetry": 0.91}, "P6": {"Vzz_1e21_V_per_m2": 4.07, "asymmetry": 0.77}, "O1": {"Vzz_1e21_V_per_m2": 8.75, "asymmetry": 0.19, "isotope": "17O", "quadrupole_coupling_size_MHz": 5.42, "highest_NQR_line_MHz": 1.61}, "O2": {"Vzz_1e21_V_per_m2": 10.3, "asymmetry": 0.98, "isotope": "17O", "quadrupole_coupling_size_MHz": 6.39, "highest_NQR_line_MHz": 1.7}, "O3": {"Vzz_1e21_V_per_m2": 9.77, "asymmetry": 0.19, "isotope": "17O", "quadrupole_coupling_size_MHz": 6.05, "highest_NQR_line_MHz": 1.8}, "O4": {"Vzz_1e21_V_per_m2": 8.52, "asymmetry": 0.47, "isotope": "17O", "quadrupole_coupling_size_MHz": 5.27, "highest_NQR_line_MHz": 1.52}, "O5": {"Vzz_1e21_V_per_m2": 8.88, "asymmetry": 0.12, "isotope": "17O", "quadrupole_coupling_size_MHz": 5.5, "highest_NQR_line_MHz": 1.64}, "O6": {"Vzz_1e21_V_per_m2": 9.27, "asymmetry": 0.21, "isotope": "17O", "quadrupole_coupling_size_MHz": 5.74, "highest_NQR_line_MHz": 1.71}, "O7": {"Vzz_1e21_V_per_m2": 10.5, "asymmetry": 0.94, "isotope": "17O", "quadrupole_coupling_size_MHz": 6.5, "highest_NQR_line_MHz": 1.74}, "O8": {"Vzz_1e21_V_per_m2": 9.69, "asymmetry": 0.2, "isotope": "17O", "quadrupole_coupling_size_MHz": 6.0, "highest_NQR_line_MHz": 1.79}, "O9": {"Vzz_1e21_V_per_m2": 9.92, "asymmetry": 0.13, "isotope": "17O", "quadrupole_coupling_size_MHz": 6.14, "highest_NQR_line_MHz": 1.83}, "O10": {"Vzz_1e21_V_per_m2": 10.6, "asymmetry": 0.91, "isotope": "17O", "quadrupole_coupling_size_MHz": 6.53, "highest_NQR_line_MHz": 1.75}, "O11": {"Vzz_1e21_V_per_m2": 9.26, "asymmetry": 0.2, "isotope": "17O", "quadrupole_coupling_size_MHz": 5.73, "highest_NQR_line_MHz": 1.71}, "O12": {"Vzz_1e21_V_per_m2": 9.66, "asymmetry": 0.28, "isotope": "17O", "quadrupole_coupling_size_MHz": 5.98, "highest_NQR_line_MHz": 1.77}, "O13": {"Vzz_1e21_V_per_m2": 9.77, "asymmetry": 0.13, "isotope": "17O", "quadrupole_coupling_size_MHz": 6.05, "highest_NQR_line_MHz": 1.81}, "O14": {"Vzz_1e21_V_per_m2": -9.89, "asymmetry": 0.96, "isotope": "17O", "quadrupole_coupling_size_MHz": 6.12, "highest_NQR_line_MHz": 1.63}, "O15": {"Vzz_1e21_V_per_m2": 9.37, "asymmetry": 0.26, "isotope": "17O", "quadrupole_coupling_size_MHz": 5.8, "highest_NQR_line_MHz": 1.72}, "O16": {"Vzz_1e21_V_per_m2": 9.83, "asymmetry": 0.26, "isotope": "17O", "quadrupole_coupling_size_MHz": 6.09, "highest_NQR_line_MHz": 1.8}, "O17": {"Vzz_1e21_V_per_m2": 9.84, "asymmetry": 0.14, "isotope": "17O", "quadrupole_coupling_size_MHz": 6.09, "highest_NQR_line_MHz": 1.82}, "O18": {"Vzz_1e21_V_per_m2": 8.26, "asymmetry": 0.54, "isotope": "17O", "quadrupole_coupling_size_MHz": 5.11, "highest_NQR_line_MHz": 1.46}, "O19": {"Vzz_1e21_V_per_m2": -9.58, "asymmetry": 0.99, "isotope": "17O", "quadrupole_coupling_size_MHz": 5.93, "highest_NQR_line_MHz": 1.57}, "O20": {"Vzz_1e21_V_per_m2": 9.3, "asymmetry": 0.12, "isotope": "17O", "quadrupole_coupling_size_MHz": 5.76, "highest_NQR_line_MHz": 1.72}, "O21": {"Vzz_1e21_V_per_m2": 9.61, "asymmetry": 0.3, "isotope": "17O", "quadrupole_coupling_size_MHz": 5.95, "highest_NQR_line_MHz": 1.75}, "O22": {"Vzz_1e21_V_per_m2": 8.2, "asymmetry": 0.55, "isotope": "17O", "quadrupole_coupling_size_MHz": 5.08, "highest_NQR_line_MHz": 1.45}, "O23": {"Vzz_1e21_V_per_m2": -9.57, "asymmetry": 0.97, "isotope": "17O", "quadrupole_coupling_size_MHz": 5.93, "highest_NQR_line_MHz": 1.57}, "O24": {"Vzz_1e21_V_per_m2": 9.77, "asymmetry": 0.21, "isotope": "17O", "quadrupole_coupling_size_MHz": 6.05, "highest_NQR_line_MHz": 1.8}}}, "ground_state": {"method": "r²SCAN+U", "program": "dft", "energy_above_hull_meV_per_atom": 52, "magnetic_order": "ferrimagnetic"}, "notes_on_the_results": {"notes": ["By Löwdin's projections, Sb1's p orbital along the axis of Vzz holds 0.69 electrons, and the two across it 0.44 each on average; Sb2's p orbital along the axis of Vzz holds 0.58 electrons, and the two across it 0.45 each on average. These counts move charge from anions to cations, so they compare only between sites with like neighbours, and to about 0.03 electron. In our tests such counts followed large changes of a gradient, but not always those of about 10%.", "Where the asymmetry is near 1, Vzz's sign and axis say little.", "The remaining notes are on the crystal's structure and ground state.", "The crystal's relaxation began in space group R3 with 36 atoms in the primitive cell, and didn't keep that symmetry.", "The electrons with a U may settle in several states, and this is the lowest that a search found in this cell."]}, "run_times": {"this_property": ["r²SCAN+U single point with electric field gradients (36 atoms, 108 k-points, spin-polarised): 3.6 min on 16 vCPUs (AMD EPYC).", "r²SCAN+U single point (36 atoms, 108 k-points, spin-polarised): 4.3 min on 16 vCPUs (AMD EPYC).", "Together these used 2.1 vCPU-hours."]}}